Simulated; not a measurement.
{"formula": "CdMnCr4Se8", "space_group": "F-43m", "property": "orbital make-up of the electronic states", "method": {"name": "r²SCAN, with Löwdin's projections of the states", "program": "our DFT code", "known_error": "In our tests on 61 crystals, our DFT code and VASP agreed within 0.05 eV on a centre and 1 point on a share nine times in ten, but another choice of orbitals often changes a share by 10 to 60% of itself, and typically moves a centre by 0.1 eV, or by 0.3 for an early metal's d and 0.7 for a metal's p."}, "notes": ["Our DFT code projects the states on free atoms' orbitals, made orthogonal by Löwdin's method, and our own script averages over energy, so counts and shares are approximate.", "A shell's centre is the mean energy of the middle 80% of its filled states, over all its element's atoms, and its marks are the means around their 10% and 90% points. Its count includes its share of the bonds, so a formally empty shell has one too.", "In our tests against measurement (in arXiv:1505.05245 and arXiv:2007.11150), r²SCAN put the d states of Zn and Cd 1.6 to 3.2 eV too high.", "The shares of the highest filled and the lowest empty state are means over any states that are degenerate with them. Those within 0.3 eV can differ, since a flatter band nearby can outweigh that state.", "The rest of the states lies in shells that aren't named, such as most elements' outer s, or in no orbital, as between the atoms. Most metals' empty p shells aren't projected on, so their neighbours' counts and shares take in part of that weight.", "These states are calculated without spin–orbit coupling, which would split Se 4p.", "The remaining notes are on the crystal's structure and ground state.", "r²SCAN can choose the wrong magnetic order, or give one to a crystal that really has none."], "caution": "The crystal's structure or ground state is in some doubt; see the notes after the results.", "values": {"filled_shells": {"Cd 4d": {"electrons_per_atom": 10.0, "centre_eV": -8.67, "lower_mark_eV": -8.8, "upper_mark_eV": -8.5}, "Mn 3d": {"electrons_per_atom": 5.3, "centre_eV": -3.35, "lower_mark_eV": -4.5, "upper_mark_eV": -1.7}, "Cr 3d": {"electrons_per_atom": 4.7, "centre_eV": -2.3, "lower_mark_eV": -4.7, "upper_mark_eV": -1.2}, "Se 4p": {"electrons_per_atom": 4.8, "centre_eV": -2.97, "lower_mark_eV": -4.9, "upper_mark_eV": -1.1}}, "shares_within_0.3_eV_of_the_valence_band_top_percent": {"Se 4p": 81, "Cr 3d": 10, "Mn 3d": 5, "Cd 4d": 1, "the rest": 3}, "shares_within_0.3_eV_of_the_conduction_band_bottom_percent": {"Cr 3d": 60, "Se 4p": 22, "Mn 3d": 1, "the rest": 17}, "shares_of_the_highest_filled_state_percent": {"Se 4p": 90, "Mn 3d": 6, "Cd 4d": 1, "the rest": 2}, "shares_of_the_lowest_empty_state_percent": {"Cr 3d": 65, "Se 4p": 15, "Mn 3d": 1, "the rest": 19}, "other_spins_edge_below_the_valence_band_top_eV": 0.57, "other_spins_edge_above_the_conduction_band_bottom_eV": 0.37, "top_and_bottom_have_opposite_spins": false}, "structure": {"cell": {"a": 10.737}, "sites": [["Cd", "4a", 0, 0, 0], ["Mn", "4c", 0.25, 0.25, 0.25], ["Cr", "16e", 0.6248, 0.6248, 0.6248], ["Se", "16e", 0.3859, 0.3859, 0.3859], ["Se", "16e", 0.8605, 0.8605, 0.8605]], "relaxed_in": "r²SCAN", "starting_structure": "a calculated one from the Materials Project"}, "ground_state": {"method": "r²SCAN", "program": "our DFT code", "energy_above_hull_meV_per_atom": 2, "magnetic_order": "ferromagnetic"}, "notes_on_the_results": {"notes": ["Energies are from the valence-band top, and states are counted down to −12 eV, or −17 for Cd 4d, Cr 3d and Se 4p. A shell may have gaps between its marks, so its centre is a mean and needn't be a level. Weight in a distant band can pull a mark far out, and the centre too.", "The remaining notes are on the crystal's structure and ground state.", "The gap depends on the magnetic order: on the k-points of the final runs in r²SCAN, an order with opposed spins at +16.3 meV per Mn or Cr atom has a gap about 0.4 eV wider than the given order's.", "Without a U, the gap in r²SCAN of a compound with moments on an open d shell can be several times too narrow."]}, "run_times": {"this_property": ["Our DFT code, r²SCAN single point with density of states (14 atoms, 5×5×5 k-mesh, 9×9×9 k-mesh for the density of states, spin-polarised): 47 s on 16 vCPUs (Intel Xeon)."]}}